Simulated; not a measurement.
{"formula": "Cu2CdGeSe4", "space_group": "Pmn2_1", "property": "Bader charges", "method": {"name": "r²SCAN, with Bader's analysis of the density", "program": "our DFT code", "known_error": "In our tests on over 100 crystals, our DFT code's and VASP's mean charges of an element differed by 0.01 e in the median, and by about 0.3 e at most, in perchlorates, where our DFT code's match a calculation with all the electrons."}, "notes": ["A Bader charge is not an oxidation state: in a salt it's usually smaller, and in an alloy it also counts how the atoms share the space.", "Our own script averages the atoms' charges, and gives any maximum of the density on a bond between two like atoms of a non-metal or metalloid to those atoms.", "The remaining notes are on the crystal's structure and ground state.", "r²SCAN puts Cu's and Ag's filled d levels too high, so such a compound's gap is typically 0.6 to 1.1 eV too narrow, and can close."], "values": {"mean_charges_e": {"Cu": 0.43, "Cd": 0.81, "Ge": 0.97, "Se": -0.66}, "mean_basin_volumes_Å3": {"Cu": 15.4, "Cd": 21.5, "Ge": 16.5, "Se": 29.0}}, "structure": {"cell": {"a": 8.102, "b": 6.891, "c": 6.62}, "sites": [["Cu", "4b", 0.2486, 0.1723, 0], ["Cd", "2a", 0, 0.3446, 0.4961], ["Ge", "2a", 0, 0.6745, 0.995], ["Se", "2a", 0, 0.3389, 0.8984], ["Se", "2a", 0, 0.7048, 0.3575], ["Se", "4b", 0.2336, 0.8463, 0.8627]], "relaxed_in": "r²SCAN", "starting_structure": "a calculated one from the Open Quantum Materials Database"}, "ground_state": {"method": "r²SCAN", "program": "our DFT code", "energy_above_hull_meV_per_atom": 6, "magnetic_order": "none"}, "run_times": {"this_property": ["Our DFT code, r²SCAN single point with Bader charges (16 atoms, 120 k-points): 85 s on 4 vCPUs (AMD EPYC)."]}}